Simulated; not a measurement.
{"film": "amorphous In–Zn oxide (In:Zn = 1:1)", "defect": "an oxygen vacancy", "method": "Plane-wave PAW DFT in VASP 6.6.1, with the potentials In_d, Ga_d_GW, Zn, O and H, at 450 eV, in a periodic amorphous cell of about 72 metal atoms, made self-consistent at the one k-point (¼, ¼, ¼). Each run begins with a rough one in PBEsol, which in a charged cell gives a BRMIX warning, as it starts from neutral atoms. Every run is a single point at a structure that r²SCAN relaxed in our DFT code, in a cell that a learned potential had quenched. A defect's structure is a minimum from a search about one site. It needn't be the lowest there, nor its charge the stable one. The cell has one defect for about 100 O, and a uniform background cancels any charge. Its O are matched to the perfect film's by the least movement, which also names any vacant site, and a distance from the defect is from the nearest of that site and its H. r²SCAN and LAK are meta-GGAs, and HSE06 is a screened hybrid. A shift is a core electron's binding energy, as XPS sees it, less its element's mean in the perfect cell. An initial-state shift has no hole, and is that of the depth of r²SCAN's 1s level, for the metals too. A shift with the hole comes from the cost in total energy of taking an electron from one atom's O 1s, In 3d, Ga 2p or Zn 2p shell and out of the cell, while the valence electrons relax, without spin, and the atoms and the other core electrons are held. That cost less the 1s level's depth is set against its mean over eight O, or two atoms of that metal, drawn at random from the perfect cell, and the difference is added to the initial-state shift. A defect's cell is aligned with the perfect one on the levels of the half of the atoms that lie furthest from the defect. The atoms described are any hydroxyl's O, the nearest metal to any H on metal and, where electrons are trapped, the nearby metal or pair of metals whose spheres gain most s electrons in r²SCAN. Beside an H, those must also match the metals that hold the electrons in our DFT code. If that leaves no O or no metal, the most changed one is added, which is that within 4 Å whose 1s level the defect moves most, up or down. In, Ga and Zn count as bonded to O within 2.65, 2.35 and 2.5 Å, and to H within 2.45, 2.2 and 2.25, and H to O within 1.3.", "film's_making": "The film is modelled by 7 cubic, periodic and stoichiometric cells of 162 atoms, with no surface and no hydrogen of their own. A learned potential cooled each from a melt, at 10 K/ps from 1,900 to 700 K, at no pressure. 5 more of this film's cells were dropped for beginning to crystallise. r²SCAN relaxed the cells to zero pressure, though a cube keeps a shear stress of about 1 GPa, and aged them: it put a vacancy (neutral, and +2) or a proton at each O, or a hydride beside each metal atom, relaxed, undid that and relaxed again, and kept any form that was over 0.04 eV lower with no O–O or metal–metal bond. A wider search can still find lower ones. A sputtered or ALD film isn't made so, and its structure may differ.", "known_errors": "An initial-state shift can have the wrong sign beside a defect: in our first 450 or so defects, r²SCAN's hole added 0.4 to 1.0 eV at a hydroxyl, and took 0.3 to 1.0 eV from a metal with trapped electrons, 0.2 ± 0.1 from a hydride's metal and 0.1 ± 0.2 from an O beside a vacancy. Beside a charged defect that was alone, with no free carriers, the shifts would be roughly 0.2 eV higher for each positive charge and lower for each negative one, which can be 100% of them, and that isn't added. The few drawn atoms leave the zero of the shifts with a hole unsure by about 0.04 eV, or 8% of a shift of 0.5 eV. In five defects' cells, a cutoff of 600 eV or four k-points moved r²SCAN's shifts by at most 0.01 eV, or 2% of their mean size. Between gases, such shifts were within about 5% of those of PySCF with all electrons, though each metal had only two or three gases. No larger cell was tried, and no second code has repeated a film.", "lab_check": "Against hydroxyls' measured O 1s shifts in eight crystalline hydroxides and oxyhydroxides, r²SCAN's were 14% (0.16 eV) off on average, mostly too small, which passes our bar of 25%. LAK's and HSE06's were 12% off. In amorphous InGaZnO₄, ZnGa₂O₄ and ZnAl₂O₄, seven separations of O 1s from a metal's line, less the same in that metal's own oxide, were 92% (0.23 eV) off in r²SCAN, which misses that bar, though the sources themselves scatter by 0.1 to 0.3 eV. The shifts of metal–metal bonds in GaSe and InSe had the right sign and were 33% too small, but are too few for a test. No shift at a vacancy or a hydride was checked.", "series": "XPS shifts: oxygen vacancies in amorphous In–Zn oxide (In:Zn = 1:1)", "cell": {"name": "cell 6, site 148", "atoms_with_no_defect": "In36 Zn36 O90", "side_Å": 12.78, "film's_density_g/cm³": 6.32}, "charge": "+2", "metals_about_the_vacant_site_in_the_perfect_film": "In2Zn2", "atoms_within_4_Å_of_the_defect_or_described_below,_by_their_numbers_in_this_cell,_xyz_in_Å": "the vacant site: 0.00 0.00 0.00; In 5: 1.56 1.45 -0.03; In 32: 0.26 -1.86 -1.19; O 98: 1.18 0.70 1.86; Zn 43: -0.12 -0.87 2.18; O 105: -0.17 -2.26 0.88; Zn 40: -2.41 -0.12 -1.29; O 85: -1.36 2.44 0.50; O 80: 2.36 -1.30 -1.04; O 107: -2.91 -0.44 0.48; O 73: 1.43 1.91 -2.04; O 130: -1.89 -2.06 -1.46; O 156: -1.74 1.27 -2.42; O 78: 0.38 -1.01 -3.07; O 114: -1.48 0.34 2.95; Zn 39: -2.19 -2.41 0.73; In 3: -2.81 1.34 1.59; Zn 69: -0.05 1.71 3.15; O 153: 1.39 3.47 0.40; In 9: 0.33 1.05 -3.60; O 133: 3.62 1.36 -0.52", "atoms": [{"line": "O 1s of atom 98", "is": "the most changed O within 4 Å", "neighbours_(and_how_many_O_each_metal_has)": "Zn at 2.04 Å (4 O), Zn at 2.05 Å (4 O), Zn at 2.07 Å (4 O), In at 2.07 Å (4 O)", "from_the_defect_Å": 2.31, "in_the_perfect_film": "Zn at 1.96 Å (4 O), Zn at 2.02 Å (4 O), In at 2.24 Å (5 O), In at 2.26 Å (6 O)", "moved_from_there_Å": 0.62, "initial-state_shift_in_r²SCAN_eV": 0.53, "of_which_the_change_from_the_perfect_film_eV": 0.61, "shift_with_the_hole_eV": {"r²SCAN": 0.47, "LAK": 0.49, "HSE06": 0.49}}, {"line": "In 3d of atom 5", "is": "the most changed metal within 4 Å", "neighbours": "O at 2.07, 2.07, 2.07 and 2.13 Å; nearest metal Zn at 3.22 Å", "from_the_defect_Å": 2.13, "in_the_perfect_film": "O at 2.07, 2.10, 2.11, 2.13 and 2.24 Å; nearest metal In at 3.07 Å", "moved_from_there_Å": 0.14, "initial-state_shift_in_r²SCAN_eV": 0.39, "of_which_the_change_from_the_perfect_film_eV": 0.63, "shift_with_the_hole_eV": {"r²SCAN": 0.25, "LAK": 0.25, "HSE06": 0.34}}], "other_atoms_within_4_Å": {"columns": "the atom (and its neighbours), its distance from the defect in Å, its initial-state shift in r²SCAN, and the change in that from the perfect film, in eV", "rows": ["In 32 (5 O, was 6 O) 2.22 0.13 0.54", "Zn 43 (4 O) 2.35 0.22 -0.18", "O 105 (In2Zn2) 2.43 0.40 0.42", "Zn 40 (4 O) 2.73 0.60 0.46", "O 85 (In3, was In3Zn) 2.84 -0.36 -0.33", "O 80 (In3Zn) 2.89 -0.04 0.31", "O 107 (In2Zn2) 2.98 -0.22 0.07", "O 73 (In3) 3.14 -0.08 0.38", "O 130 (In2Zn3, was In2Zn2) 3.15 0.10 0.17", "O 156 (In3Zn, was In2Zn) 3.24 0.34 0.48", "O 78 (In2Zn2) 3.25 0.04 0.24", "O 114 (InZn3) 3.32 0.15 -0.18", "Zn 39 (5 O, was 4 O) 3.34 0.04 -0.20", "In 3 (6 O) 3.49 -0.45 -0.16", "Zn 69 (4 O) 3.58 0.09 0.11", "O 153 (In2Zn) 3.76 -0.25 0.10", "In 9 (6 O) 3.77 -0.25 0.17", "O 133 (In4) 3.91 -0.04 0.14"]}, "initial-state_shifts_in_r²SCAN_of_the_cell's_89_O": {"mean_change_from_the_perfect_film_of_the_12_within_4_Å_eV": 0.2, "greatest_eV": {"here": 0.61, "at_the_same_sites_in_the_perfect_film": 0.5}, "number_over_+0.8_eV": {"here": 0, "at_the_same_sites_in_the_perfect_film": 0}}, "rough_addition_to_the_shifts_beside_the_defect_if_it_were_alone,_with_no_background_or_free_carriers,_as_a_point_charge_in_the_film's_calculated_static_permittivity_eV": 0.36, "mean_seconds_for_one_hole_on_16_vCPUs,_with_the_last_two_starting_from_r²SCAN's_orbitals": {"the start in PBEsol": 248, "r²SCAN": 460, "LAK": 504, "HSE06": 2360}, "run_times": ["r²SCAN ground state, with core levels and field gradients, in VASP, 2 runs (161 to 162 atoms): 517 to 560 s each on 16 vCPUs (AMD EPYC, Intel Xeon).", "single points with a core hole in r²SCAN, then LAK, then HSE06, in VASP, 2 runs (161 atoms): 2,965 to 4,183 s each on 16 vCPUs (AMD EPYC).", "LAK ground state, with core levels and field gradients, in VASP (161 atoms): 994 s on 16 vCPUs (AMD EPYC).", "HSE06 ground state, with core levels and field gradients, in VASP (161 atoms): 2,677 s on 16 vCPUs (AMD EPYC)."]}